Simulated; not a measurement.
{"material": "amorphous Ge₅₀Se₃₁Te₁₉", "family": "selector and phase-change alloys", "design": {"base": "Ge", "second": "Se", "second_percent": 31, "third": "Te", "third_percent": 19, "fourth": null, "fourth_percent": 0}, "nominal_atomic_percent": {"Ge": 50.0, "Se": 31.0, "Te": 19.0}, "method": "One cell of this glass, which learned potentials quenched from the melt and DFT then relaxed. One cell's values scatter about the glass's. The melts were cooled under a load, which was chosen to bring six trial glasses near their measured densities. So fast a quench leaves more disorder than a real glass has, and the composition may really crystallise or unmix. VASP then calculated the cells in r²SCAN+rVV10 at one k-point, without spin. A cell counts as relaxed if no force is over 0.15 eV/Å. A learned potential proposes how the ions follow a strain or a field, and directions in which it slides are pinned. That can leave one cell's modulus a fifth too high. The moduli are Voigt's averages, an upper bound. Neighbours are counted within 0.4 Å of the sum of their covalent radii but not across four-membered rings, and their means are over the atoms. The mean bond length averages each kind of bond's median. The formation energy is from the elements' crystals and molecules, whose runs had their own cutoff and k-meshes, with no correction. The electrons' responses are plain r²SCAN's. The spectrum is of independent electrons on a finer mesh, with the empty bands raised by HSE06's shift. Tauc's line is fitted where α is 100,000 to 400,000 per cm. The index is at 1550 nm, from that spectrum alone. The index leaves out the defects' absorption, below the Tauc gap or under 0.25 eV in r²SCAN. A nearly gapless cell's index can be a fifth from the others'.", "check_against_measurements": {"summary": "Against measurements on chalcogenide films and glasses, this method's mean error, and its root-mean-square error in a change, were: density 3% low and 4% (32 cases, and 1 with no value); Young's modulus 14% low and 20% (32 cases); index 7% high and 11% (18 cases); dielectric constant κ 4% high and 24% (8 cases, and 2 with no value); Tauc gap 22% low and 29% (27 cases). Over amorphous materials of all sorts, they were 1% high and 2% for 50 bond lengths, and 1% high and 13% for 53 coordination numbers. Between like materials the Tauc gap did no better than predicting no change. There were too few cases to judge dielectric constant κ. No formation energy or thermal conductivity was compared.", "properties": {"density": {"bar": "met", "least_change_taken_as_resolved": "10%"}, "Young's modulus": {"bar": "missed, with an error in a change of 20%, against a bar of 13% and 44% for predicting no change", "least_change_taken_as_resolved": "22%"}, "refractive index": {"bar": "missed, with an error in a change of 11%, against a bar of 3.5% and 22% for predicting no change", "least_change_taken_as_resolved": "13%"}, "mean bond length": {"bar": "missed, with an error in a change of 2.7% among films, against a bar of 2% and 22% for predicting no change", "least_change_taken_as_resolved": "4%"}, "mean coordination number": {"bar": "missed, with an error in a change of 13% (15% among films), against a bar of 10% and 69% for predicting no change", "least_change_taken_as_resolved": "17%"}}, "failed": {"Tauc gap, between like materials": "an error in a change of 29%, against a bar of 9% and 24% for predicting no change"}}, "atoms_in_the_cell": {"Ge": 50, "Se": 31, "Te": 19}, "density_g_per_cm3": 5.131, "youngs_modulus_gpa": 31.091, "mean_coordination": 3.02, "mean_bond_length_angstrom": 2.607, "formation_energy_ev_per_atom": -0.037, "bulk_modulus_gpa": 22.966, "shear_modulus_gpa": 12.198, "failures": [], "structure_from_the_learned_potential": {"cubic_cell_side_angstrom": 13.948, "positions_angstrom": {"Ge": [[1.038, 5.832, 13.006], [11.385, 10.625, 12.224], [12.19, 3.537, 6.33], [5.531, 1.23, 1.739], [9.271, 10.374, 8.024], [12.39, 6.253, 2.371], [11.974, 13.927, 0.528], [9.367, 12.728, 8.784], [2.838, 8.087, 6.71], [5.809, 1.749, 9.278], [2.959, 2.272, 12.314], [7.627, 4.687, 11.428], [6.852, 8.598, 12.362], [1.684, 13.876, 10.179], [4.829, 6.496, 3.596], [2.828, 8.726, 11.131], [9.144, 3.357, 8.018], [4.771, 3.895, 6.824], [12.179, 4.25, 9.703], [6.164, 6.033, 6.631], [4.03, 6.824, 0.677], [8.732, 8.602, 5.205], [9.22, 8.821, 9.959], [7.344, 7.107, 10.187], [9.641, 4.554, 13.083], [13.941, 5.928, 4.93], [8.485, 12.412, 0.928], [7.219, 13.865, 6.684], [0.392, 13.462, 13.843], [1.562, 11.325, 10.151], [1.189, 1.902, 8.572], [2.088, 10.517, 3.061], [9.436, 8.157, 1.583], [0.818, 11.834, 6.623], [4.377, 13.683, 4.724], [1.756, 4.439, 8.607], [12.207, 3.483, 2.713], [10.585, 0.82, 12.581], [11.439, 1.016, 2.704], [3.954, 0.212, 7.15], [12.906, 8.679, 8.222], [5.374, 8.483, 6.718], [2.769, 13.091, 0.893], [11.243, 8.697, 0.018], [5.988, 12.015, 3.786], [5.609, 8.57, 1.798], [0.936, 9.401, 0.406], [2.126, 4.149, 2.565], [10.194, 12.456, 4.78], [7.284, 2.245, 0.253]], "Se": [[7.022, 2.486, 7.0], [10.145, 6.634, 3.263], [10.961, 11.785, 0.613], [7.064, 13.226, 9.147], [9.078, 3.46, 1.219], [12.404, 13.438, 4.276], [11.482, 8.11, 10.255], [4.418, 10.101, 3.734], [7.423, 10.445, 6.534], [5.928, 3.633, 12.844], [1.812, 1.128, 6.442], [8.657, 10.276, 11.829], [13.88, 3.338, 4.607], [0.106, 11.344, 12.684], [5.679, 12.839, 1.432], [6.926, 5.622, 4.404], [13.449, 11.13, 8.747], [12.804, 8.975, 1.834], [5.206, 1.889, 3.972], [11.314, 3.033, 12.061], [0.448, 8.155, 12.206], [3.278, 1.622, 0.868], [0.471, 4.374, 10.762], [8.205, 0.356, 12.925], [9.778, 0.121, 6.831], [8.103, 2.622, 10.305], [12.605, 2.07, 8.274], [4.197, 4.039, 9.239], [12.766, 5.696, 7.178], [4.598, 4.716, 1.822], [0.541, 1.097, 12.001]], "Te": [[7.572, 6.844, 0.342], [5.421, 8.737, 9.335], [1.977, 13.242, 3.528], [5.003, 10.071, 13.548], [0.899, 9.334, 5.353], [8.505, 6.045, 7.841], [0.21, 3.111, 0.853], [3.285, 11.574, 7.747], [8.871, 0.345, 2.948], [11.068, 9.887, 6.225], [3.744, 6.191, 12.089], [2.707, 5.664, 5.559], [4.075, 0.049, 11.292], [11.264, 13.328, 10.516], [1.587, 7.518, 8.969], [1.656, 6.829, 1.836], [9.998, 3.422, 5.114], [8.299, 10.068, 2.909], [11.799, 6.103, 13.566]]}}, "structure_relaxed_by_dft": {"cubic_cell_side_angstrom": 14.014, "positions_angstrom": {"Ge": [[1.212, 5.95, 13.114], [11.478, 10.84, 12.252], [12.283, 3.651, 6.483], [5.448, 1.185, 1.701], [9.015, 10.155, 8.091], [12.795, 6.483, 2.344], [11.961, 0.058, 0.515], [9.187, 12.568, 8.854], [2.914, 8.292, 6.72], [5.498, 1.655, 9.264], [2.806, 2.345, 12.398], [7.655, 4.531, 11.552], [6.958, 8.35, 12.604], [1.645, 13.997, 10.115], [4.726, 6.665, 3.626], [2.888, 8.728, 11.271], [9.158, 3.239, 8.116], [4.822, 3.707, 6.778], [12.361, 4.592, 9.784], [6.263, 5.851, 6.622], [4.453, 6.813, 0.532], [8.855, 8.172, 5.057], [9.257, 8.716, 10.151], [7.48, 6.901, 10.346], [9.662, 4.595, 13.158], [0.009, 6.026, 5.01], [8.471, 12.515, 0.897], [7.186, 13.966, 6.691], [0.276, 13.572, 13.799], [1.534, 11.382, 9.902], [1.218, 2.082, 8.599], [2.442, 10.456, 3.009], [9.655, 8.099, 1.572], [0.861, 12.096, 6.446], [4.358, 13.795, 4.724], [1.878, 4.595, 8.649], [12.215, 3.447, 2.911], [10.515, 0.861, 12.616], [11.573, 0.885, 2.861], [3.78, 0.375, 7.116], [12.906, 8.976, 8.099], [5.469, 8.251, 7.084], [2.654, 13.139, 0.744], [11.397, 8.696, 13.912], [6.209, 12.285, 3.936], [5.907, 8.751, 2.171], [0.99, 9.599, 0.279], [1.967, 4.63, 2.655], [10.047, 12.394, 4.78], [7.272, 2.198, 0.29]], "Se": [[7.126, 2.507, 6.799], [10.507, 6.685, 3.322], [11.005, 11.879, 0.561], [6.911, 13.189, 9.118], [9.248, 3.227, 1.13], [12.365, 13.066, 4.252], [11.597, 8.285, 10.177], [4.747, 10.209, 3.989], [7.138, 9.99, 6.449], [5.941, 3.747, 13.061], [1.524, 1.043, 6.444], [8.622, 10.1, 12.044], [13.988, 3.468, 4.772], [14.0, 11.517, 12.567], [5.68, 12.861, 1.517], [7.038, 5.958, 4.368], [13.433, 11.468, 8.528], [12.954, 9.058, 1.788], [5.077, 1.937, 3.91], [11.143, 3.039, 11.872], [0.479, 8.206, 12.272], [3.159, 1.601, 0.854], [0.572, 4.58, 10.82], [8.118, 0.303, 12.968], [9.732, 13.944, 6.935], [7.827, 2.533, 10.291], [12.681, 2.294, 8.476], [4.331, 4.046, 9.215], [12.747, 5.878, 7.275], [4.458, 4.685, 2.079], [0.479, 1.164, 11.983]], "Te": [[7.779, 6.63, 0.531], [5.553, 8.608, 9.635], [2.034, 13.16, 3.446], [5.098, 9.879, 13.801], [1.061, 9.498, 5.238], [8.575, 5.973, 7.924], [0.223, 3.305, 1.021], [3.336, 11.71, 7.679], [8.934, 0.344, 2.988], [10.902, 9.897, 6.306], [3.764, 6.18, 11.986], [2.717, 5.805, 5.619], [4.053, 0.179, 11.319], [11.144, 13.327, 10.541], [1.64, 7.863, 8.978], [2.05, 7.259, 1.699], [10.081, 3.432, 5.295], [8.419, 9.96, 2.952], [11.949, 6.042, 13.585]]}}, "run_times": ["melt and quench on a learned NEP in LAMMPS, and an anneal on PET-MAD-S 1.6, 6 runs (100 atoms): 806 to 1,210 s each on 4 vCPUs (AMD EPYC, Intel Xeon).", "r²SCAN+rVV10 relaxation in VASP, 6 runs (100 atoms): 446 to 2,370 s each on 16 vCPUs (AMD EPYC, Intel Xeon).", "r²SCAN response to a field in VASP, 3 runs (100 atoms): 1,545 to 2,605 s each on 16 vCPUs (AMD EPYC).", "r²SCAN+rVV10 force constants in VASP, 3 runs (100 atoms): 619 to 684 s each on 16 vCPUs (AMD EPYC, Intel Xeon).", "r²SCAN+rVV10 elastic constants in VASP, 6 runs (100 atoms): 684 to 1,253 s each on 16 vCPUs (AMD EPYC, Intel Xeon).", "HSE06 levels in VASP, 4 runs (100 atoms): 108 to 188 s each on 16 vCPUs (AMD EPYC, Intel Xeon).", "r²SCAN optical spectrum in VASP, 4 runs (100 atoms): 283 to 573 s each on 16 vCPUs (AMD EPYC, Intel Xeon).", "r²SCAN response to a field in VASP, with no result: 106 s on 16 vCPUs (AMD EPYC)."]}